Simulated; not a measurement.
{"formula": "TaSeS", "space_group": "P3m1", "property": "Bader charges", "method": {"name": "r²SCAN+rVV10, with Bader's analysis of the density", "program": "our DFT code", "known_error": "In our tests on over 100 crystals, our DFT code's and VASP's mean charges of an element differed by 0.01 e in the median, and by about 0.3 e at most, in perchlorates, where our DFT code's match a calculation with all the electrons."}, "notes": ["A Bader charge is not an oxidation state: in a salt it's usually smaller, and in an alloy it also counts how the atoms share the space.", "Our own script averages the atoms' charges, and gives any maximum of the density on a bond between two like atoms of a non-metal or metalloid to those atoms.", "Electrons between the atoms, as in an electride, count as an atom's unless the density has a maximum there.", "The values leave out spin–orbit coupling."], "values": {"mean_charges_e": {"Ta": 1.84, "Se": -0.82, "S": -1.01}, "mean_basin_volumes_Å3": {"Ta": 12.8, "Se": 25.7, "S": 23.7}}, "structure": {"cell": {"a": 3.425, "c": 6.127}, "sites": [["Ta", "1a", 0, 0, 0], ["Se", "1b", "1/3", "2/3", 0.2732], ["S", "1c", "2/3", "1/3", 0.7586]], "relaxed_in": "r²SCAN+rVV10", "starting_structure": "a calculated one from the Materials Project"}, "ground_state": {"method": "r²SCAN+rVV10", "program": "our DFT code", "energy_above_hull_meV_per_atom": 33, "magnetic_order": "none"}, "notes_on_the_results": {"notes": ["The remaining notes are on the crystal's structure and ground state.", "Another structure of this formula, one from our own calculations in space group Pmma, lies 31 meV per atom below the crystal."]}, "run_times": {"this_property": ["Our DFT code, r²SCAN+rVV10 single point with Bader charges (3 atoms, 3,993 k-points): 32 s on 4 vCPUs (Intel Xeon)."]}}